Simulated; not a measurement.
{"formula": "ZrFe2", "space_group": "P6_3/mmc", "property": "band gap", "method": {"name": "HSE06, without phonons or spin–orbit coupling", "program": "dft", "known_error": "In our tests HSE06 closed several narrow gaps, of up to 0.3 eV, and an optical one of 0.75 eV. A zero can also be false where the real crystal has a lower symmetry."}, "notes": ["The remaining notes are on the crystal's structure and ground state.", "r²SCAN can give a metal moments that are too large, or that the real one lacks, and can choose the wrong order."], "values": {"band_gap_eV": 0.0}, "structure": {"cell": {"a": 5.027, "c": 16.43}, "sites": [["Zr", "4e", 0, 0, 0.0946], ["Zr", "4f", "1/3", "2/3", 0.1563], ["Fe", "4f", "1/3", "2/3", 0.6237], ["Fe", "6g", 0.5, 0, 0], ["Fe", "6h", 0.8334, 0.6668, 0.25]], "relaxed_in": "r²SCAN", "starting_structure": "a calculated one from the Materials Project"}, "ground_state": {"method": "r²SCAN", "program": "dft", "energy_above_hull_meV_per_atom": 0, "band_gap_eV": 0.0, "magnetic_order": "ferrimagnetic"}, "notes_on_the_results": {"notes": ["Neither spin has a gap at the Fermi level in HSE06."]}, "run_times": {"this_property": ["HSE06 single point with band energies (24 atoms, 54 k-points, bands at 8 k-points, spin-polarised): 1.8 min on 32 vCPUs (AMD EPYC).", "HSE06 single point (24 atoms, 54 k-points, spin-polarised): 2.1 min on 16 vCPUs (AMD EPYC).", "Together these used 92 vCPU-minutes."]}}